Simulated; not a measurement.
{"formula": "TlCo(SO4)2", "space_group": "C2/m", "property": "magnetic ordering temperature, exchange couplings and magnons", "method": {"name": "r²SCAN+U (U = 2.3 eV on Co) fit to collinear orders' energies, with a classical Monte Carlo", "program": "The DFT code and UppASD 6.0.2", "known_error": "On oxides and fluorides with a U it was mostly too low, and came within a quarter of the measured ordering temperature for 7 of 9 in our first test but only 1 of 11 in a second, where it gave 0.1 to 2 times the measured one, and it was far too high for a ferromagnetic iodide."}, "notes": ["These values belong to the calculated collinear order, which may well not be the real one, and another order would have others.", "The couplings are from the energies of collinear orders, with the relaxed crystal held. 10 runs were made, in cells of up to 24 atoms. The k-meshes have 30 to 40 points. The order's distortion, which is averaged out of the structure, is left out of these runs too. It lowers the calculated order, so the model can understate that order's stability and its ordering temperature.", "The model leaves out anisotropy, which can hold a collinear order against a small gain.", "The Curie–Weiss temperature is much rougher than an ordering temperature, and can have the wrong sign where couplings compete.", "A coupling's neighbours are the number of such pairs that an atom of its first site has, on average.", "With the same couplings, quantum spins S would have mean-field and Curie–Weiss temperatures (S + 1)/S times as large as these classical ones.", "With a U the couplings and magnons may still be too strong. Classical spins order too low, which can hide that in the temperature.", "The values leave out spin–orbit coupling.", "The remaining notes are on the crystal's structure and ground state.", "In our tests on oxides, the gap in r²SCAN with a U missed measured ones by 0.5 eV on average, and was about as often too wide as too narrow.", "r²SCAN+U can choose the wrong magnetic order, or give one to a crystal that really has none."], "caution": "Some of these results are doubtful; see the notes after them.", "values": {"neel_temperature_K": null, "mean_field_temperature_K": null, "curie_weiss_temperature_K": -77, "model_keeps_the_order": false, "magnon_bandwidth_meV": null, "mean_spins_with_what_they_induce_μB": {"Co": 4.0}, "chief_couplings": [{"pair": "Co–Co", "distance_Å": 4.81, "neighbours": 4, "spins": "half opposed", "J_meV": -2.06}, {"pair": "Co–Co", "distance_Å": 5.19, "neighbours": 2, "spins": "opposed", "J_meV": -5.72}, {"pair": "Co–Co", "distance_Å": 9.07, "neighbours": 4, "spins": "half opposed", "J_meV": -0.02}]}, "structure": {"cell": {"a": 8.111, "b": 5.189, "c": 8.137, "beta": 96.26}, "sites": [["Tl", "2a", 0, 0, 0], ["Co", "2c", 0, 0, 0.5], ["S", "4i", 0.3758, 0, 0.6886], ["O", "4i", 0.2436, 0, 0.549], ["O", "4i", 0.3174, 0, 0.8508], ["O", "8j", 0.0173, 0.2678, 0.3273]], "relaxed_in": "r²SCAN+U (U = 2.3 eV on Co)", "starting_structure": "a calculated one from the Alexandria database"}, "ground_state": {"method": "r²SCAN+U", "program": "dft", "energy_above_hull_meV_per_atom": 39, "magnetic_order": "antiferromagnetic", "kind_of_order_is_decided_in_this_method": false}, "notes_on_the_results": {"notes": ["They are fitted to E = −Σ J e·e over pairs of unit vectors, so a positive J favours parallel spins. There are 4 couplings, out to 9.1 Å, which take in those of longer bonds. Of the couplings, 1 is too small to tell from none, and taken as none. The fit has no separate term for 2 bonds within that reach, the shortest at 8.11 Å, so their couplings are either missing or taken in by others. The fit misses the energies by 0.01 meV per spin, where those energies span 16 meV per spin.", "All of one atom's couplings add up to: Co +11.4 meV. In such a sum each counts as positive where it favours this order. In the model, parallel spins lie 16 meV per spin above this order, with the structure held.", "Cooled in UppASD, the model ends in a spiral or canted state, 0.38 meV per spin below this order. That gain is 6.2% of the cooled state's energy. In that state the Co–Co pairs at 4.81 Å that are parallel in this order have a mean cosine of −0.17, and the Co–Co pairs at 4.81 Å that are opposed in this order have a mean cosine of −0.17.", "In a classical Monte Carlo (UppASD) the cooled state orders at 9.4 K, against 47 K in mean field. Since that state isn't the collinear order that was calculated, neither of its temperatures is given as a value. In one direction its order has next to no stiffness, since its layers or chains are hardly coupled or since couplings cancel, and a lone layer or chain of such spins never quite orders. So the Monte Carlo's figure is only an estimate: the temperature at which the order spreads across the finite sample that was simulated, or across one of its layers. Whether and where the real crystal orders would depend on its anisotropy and on quantum fluctuations, which are left out.", "The remaining notes are on the crystal's structure and ground state.", "In its magnetic order, a distortion shifts atoms by up to 0.01 Å, which is averaged out in the structure that is given."]}, "run_times": {"this_property": ["r²SCAN+U single point, 8 runs (24 atoms, spin-polarised): from 11 s (36 k-points) to 26 s (40 k-points) on 16 vCPUs, summing to 2.4 min.", "r²SCAN+U single point, 2 runs (24 atoms, 30 k-points, spin-polarised): 34 to 40 s each on 4 vCPUs (Intel Xeon).", "UppASD, classical Heisenberg Monte Carlo temperature scan with the model's ground state (2 spins and 10 couplings per cell, supercells of some thousands of spins): 53 s on 16 vCPUs (AMD EPYC).", "Together these used 58 vCPU-minutes."]}}